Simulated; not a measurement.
{"formula": "Ti5NiIr4", "space_group": "P4/mmm", "property": "Bader charges", "method": {"name": "r²SCAN, with Bader's analysis of the density", "program": "our DFT code", "known_error": "In our tests on over 100 crystals, our DFT code's and VASP's mean charges of an element differed by 0.01 e in the median, and by about 0.3 e at most, in perchlorates, where our DFT code's match a calculation with all the electrons."}, "notes": ["Sites are numbered by element in the order of the structure's list, and are given only where an element's atoms differ by 0.05 e or more.", "A Bader charge is not an oxidation state: in a salt it's usually smaller, and in an alloy it also counts how the atoms share the space.", "Our own script averages the atoms' charges, and gives any maximum of the density on a bond between two like atoms of a non-metal or metalloid to those atoms.", "Electrons between the atoms, as in an electride, count as an atom's unless the density has a maximum there.", "The values leave out spin–orbit coupling."], "values": {"mean_charges_e": {"Ti": 1.5, "Ni": -1.24, "Ir": -1.57}, "charges_of_unlike_sites_e": {"Ti1": 1.54, "Ti2": 1.54, "Ti3": 1.45}, "mean_basin_volumes_Å3": {"Ti": 9.1, "Ni": 16.2, "Ir": 21.0}}, "structure": {"cell": {"a": 2.941, "c": 16.838}, "sites": [["Ti", "1a", 0, 0, 0], ["Ti", "2g", 0, 0, 0.2054], ["Ti", "2g", 0, 0, 0.4083], ["Ni", "1d", 0.5, 0.5, 0.5], ["Ir", "2h", 0.5, 0.5, 0.1042], ["Ir", "2h", 0.5, 0.5, 0.3086]], "relaxed_in": "r²SCAN", "starting_structure": "a calculated one from the Alexandria database"}, "ground_state": {"method": "r²SCAN", "program": "our DFT code", "energy_above_hull_meV_per_atom": 49, "magnetic_order": "none"}, "run_times": {"this_property": ["Our DFT code, r²SCAN single point with Bader charges (10 atoms, 576 k-points): 46 s on 4 vCPUs (Intel Xeon)."]}}